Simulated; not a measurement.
{"formula": "Sr2RhRuO6", "space_group": "R-3", "property": "band gap and magnetic moments under pressure", "method": {"name": "r²SCAN, from cells of slightly less and more volume with the shape and atoms relaxed, at 0 K", "program": "dft", "known_error": "In our tests of r²SCAN on nine mostly stiff crystals without moments, the gap's dE/d ln V was on average 1.0 eV from the measured one and its dE/dP 7 meV per GPa, though a soft crystal's error per GPa can be many times that, and those tests say nothing of a magnet's slopes."}, "notes": ["The remaining notes are on the crystal's structure and ground state.", "r²SCAN can choose the wrong magnetic order, or give one to a crystal that really has none."], "caution": "Some of these results are doubtful; see the notes after them.", "structure": {"cell": {"a": 5.618, "c": 13.327}, "sites": [["Sr", "6c", 0, 0, 0.2494], ["Rh", "3a", 0, 0, 0], ["Ru", "3b", 0, 0, 0.5], ["O", "18f", 0.0074, 0.4427, 0.2492]], "relaxed_in": "r²SCAN", "starting_structure": "a calculated one from the Alexandria database"}, "values": {"gap_slope_with_pressure_meV_per_GPa": -1.0, "gap_slope_with_log_volume_eV": 0.18, "least_direct_gap_slope_with_log_volume_eV": -0.75, "log_moment_slope_with_log_volume": 0.15, "hydrostatic_bulk_modulus_GPa": 179}, "ground_state": {"method": "r²SCAN", "program": "dft", "energy_above_hull_meV_per_atom": 0, "band_gap_eV": 0.17, "magnetic_order": "ferromagnetic"}, "notes_on_the_results": {"notes": ["With 1% less and more volume (steps of 0.01 in ln V), and the shape and atoms relaxed, in the same magnetic order, the pressure changes by +1.83 and −1.75 GPa, which is a bulk modulus of 179 GPa. Each 1% of volume changes a by 0.28% and c by 0.43%.", "The r²SCAN gap changes by −2 meV when squeezed and by +2 meV when stretched, so dE/d ln V is 0.18 eV and dE/dP is −1.0 meV per GPa.", "The least direct gap changes by +7 meV when squeezed and by −8 meV when stretched, so its dE/d ln V is −0.75 eV and its dE/dP is 4.2 meV per GPa.", "The integral of the spin density's size, which is 0.32 μB per atom, changes by −0.14% when squeezed and by +0.15% when stretched, so d ln m/d ln V is 0.15. The net moment doesn't change.", "A slope of under 1 eV in the volume is within the method's error, so even its sign is unsure.", "The remaining notes are on the crystal's structure and ground state.", "Without a U, the gap in r²SCAN of a compound with moments on an open d shell can be several times too narrow.", "The ground state leaves out spin–orbit coupling, which is strong on Ru, and can change or remove the moments, and with them the order and any gap."]}, "run_times": {"this_property": ["r²SCAN relaxation in a fixed cell, 5 runs (10 atoms, 7×7×7 k-mesh, spin-polarised): from 9 s (1 step) to 19 s (4 steps) on 16 vCPUs (AMD EPYC), summing to 66 s.", "r²SCAN single point with band energies, 3 runs (10 atoms, 7×7×7 k-mesh, bands at 177 k-points, spin-polarised): 15 to 19 s each on 16 vCPUs (AMD EPYC), summing to 51 s.", "Together these used 31 vCPU-minutes."]}}